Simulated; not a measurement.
{"material": "amorphous SiO₂/largely crystalline HfO₂ with an oxide layer of 75% B and 25% La", "family": "dipole layers between amorphous silica and largely crystalline hafnia", "design": {"dopant": "B", "codopant": "La", "share": 25}, "added_cations_1e14_per_cm2": {"B": 5.44, "La": 1.81}, "method": "Learned potentials made this structure. NEP89 quenched the two films, and PET-MAD relaxed them, and then, with every mass set to 25 u, melted the middle of the stack at 5000 K, held it at 3200 K for 4.5 ps, cooled it to 1400 K in 9 ps and then to 100 K, and relaxed it. r²SCAN at 500 eV (PAW, Γ point, dipole correction) then relaxed it for up to 12 steps, towards 0.12 eV/Å. Atoms tagged 0 stayed where the potentials put them, and those tagged 2 moved as one body. The undoped stacks' and crystalline oxides' values were calculated beforehand in the DFT code, with the same PAW files. A threshold shift is the vacuum step of a blank, which is the same stack with a layer of HfO₂, less this stack's.", "check_against_measurements": "This method missed its check: for six elements, differences between mean shifts were 0.32 V off, where 0.25 was allowed and predicting no change gives 0.44. That supports a large change's direction, and not its size. The other quantities are unchecked.", "limits": "There is no silicon channel, gate metal or fixed charge, and the layer was put at the interface by hand. The potentials have no explicit long-range electrostatics. PET-MAD's energies favour large dipoles more than r²SCAN's do, so it probably exaggerates differences between layers. The slab's free faces can set its gap. The melt's height is fixed by an assumed volume for each oxide, which the added thickness mostly repeats.", "note": "This is one small glass. Its step scatters from glass to glass by 0.6 to 1.2 V, depending on the layer, so only the mean of many is a prediction. A state's shares are as the DFT code divides it among the atoms, and another division would give other shares.", "zero_of_the_shifts": "The blank only adds HfO₂ to HfO₂, which should shift nothing, yet its vacuum step lies 0.26 ± 0.05 V from that of the stack with no layer, for an unknown cause. So the zero of these shifts is unsure by about that much, and those from the blank were mostly more negative than the measured ones.", "threshold_shift_of_all_cells_V": {"mean": -0.348, "standard_error": 0.078, "cells": 126, "mean_from_the_stack_with_no_layer": -0.085}, "r2SCAN": {"vacuum_step_hafnia_less_silica_eV": -0.768, "slab_gap_eV": 4.367, "highest_filled_state_shares": {"Si": 0.0, "O": 0.96, "Hf": 0.04, "La": 0.0, "B": 0.0}, "lowest_empty_state_shares": {"Si": 0.0, "O": 0.37, "Hf": 0.62, "La": 0.01, "B": 0.0}, "threshold_shift_V": -0.194, "largest_force_left_eV_per_angstrom": 1.033, "dopants": {"B": {"effective_coordination_number": 2.97, "oxygen_bond_angstrom": 1.37, "share_of_its_oxygens_on_Si": 0.06, "share_of_its_oxygens_on_Hf": 0.69}, "La": {"effective_coordination_number": 4.81, "oxygen_bond_angstrom": 2.374, "share_of_its_oxygens_on_Si": 0.22, "share_of_its_oxygens_on_Hf": 0.44}}, "Si_O_Si_bridges": 46, "oxygens_on_one_Si": 4, "O_O_bonds": 0}, "structure_from_the_learned_potentials": {"cell_angstrom": [10.5, 10.5, 29.0], "elements": "Si O Si O O Si Si O Si O O O O Si O Si O O O O Si O Si O O Si Si Si O O O O Si O O Si O O O Si O O O Si O Si O O O O O O O Si Si O O O O O O O Si Si Si O Si O O Si O O Hf Hf Hf Hf Hf O O O Hf Hf O Hf Hf O O O O O O Hf O O O O O O Hf Hf O Hf O O O O O O Hf O O O Hf O Hf O Hf Hf O O O O O Hf O Hf O O O O O Hf Hf O Hf Hf O O O O O O O O La O O O B B O O O La B B O O O B O O B O", "tags": "11110010100100000000010111100001010100101010001010110011000111111111001122212222211122112112121211111212111212122212112122121212122112212111212211111111111111111111", "positions_angstrom": [[7.131, 4.783, 9.134], [5.013, 2.835, 12.221], [3.887, 2.133, 13.159], [0.722, 5.248, 15.723], [0.617, 8.298, 5.809], [5.634, 7.336, 8.489], [5.553, 4.192, 11.57], [6.863, 6.361, 8.939], [9.723, 8.987, 11.741], [8.092, 10.269, 7.885], [0.619, 5.64, 5.944], [5.048, 7.929, 9.828], [3.835, 1.949, 5.318], [0.667, 4.243, 6.775], [4.625, 6.351, 7.663], [8.202, 0.136, 6.291], [4.425, 3.103, 7.56], [7.179, 9.641, 5.479], [0.771, 4.534, 8.373], [8.822, 2.155, 8.519], [4.677, 1.736, 8.398], [5.873, 4.131, 9.968], [8.435, 2.931, 7.152], [4.536, 10.003, 11.237], [7.031, 4.477, 12.268], [3.028, 6.044, 11.444], [3.391, 0.552, 10.803], [1.352, 7.004, 6.405], [7.817, 1.752, 6.168], [5.42, 7.312, 5.317], [9.778, 3.491, 6.452], [10.349, 9.096, 10.244], [3.579, 0.453, 5.961], [0.146, 1.149, 10.08], [2.006, 3.444, 6.342], [4.627, 8.386, 11.324], [9.753, 10.49, 5.81], [1.272, 7.04, 8.038], [3.176, 7.649, 11.539], [5.799, 8.831, 5.883], [5.545, 7.92, 12.517], [2.869, 7.014, 5.856], [2.918, 1.262, 12.18], [7.788, 0.97, 8.933], [6.238, 1.427, 8.722], [0.658, 9.84, 6.306], [8.434, 4.507, 10.093], [2.009, 0.063, 5.752], [0.192, 6.287, 10.326], [0.725, 9.852, 7.915], [8.077, 0.723, 10.493], [8.225, 8.512, 11.83], [3.978, 0.544, 7.539], [3.627, 3.347, 6.164], [0.261, 6.28, 11.95], [2.262, 10.195, 10.033], [5.976, 8.555, 7.476], [4.214, 4.76, 5.565], [7.401, 4.099, 7.675], [1.719, 5.677, 12.375], [0.084, 7.8, 12.523], [3.912, 1.731, 9.819], [8.549, 4.228, 11.688], [1.233, 5.875, 9.164], [9.46, 1.216, 11.204], [4.408, 5.304, 11.862], [0.749, 10.213, 9.5], [9.549, 5.282, 12.415], [4.566, 9.791, 5.401], [4.319, 6.324, 6.061], [9.812, 0.08, 12.345], [2.651, 5.614, 9.912], [6.923, 4.406, 22.151], [9.51, 2.652, 23.25], [4.26, 9.655, 23.242], [8.86, 1.886, 14.584], [9.512, 9.652, 23.247], [8.363, 0.906, 23.675], [5.514, 6.153, 21.667], [2.792, 6.155, 21.862], [1.676, 4.406, 22.154], [0.323, 6.186, 19.525], [9.61, 7.778, 19.152], [7.586, 1.161, 18.078], [9.509, 6.151, 23.249], [5.554, 4.408, 23.626], [1.166, 9.664, 17.816], [0.96, 2.48, 17.397], [0.303, 7.908, 23.616], [1.53, 7.961, 19.966], [9.317, 4.949, 19.132], [1.676, 7.906, 22.146], [3.176, 4.021, 16.516], [8.362, 4.406, 23.678], [4.223, 7.429, 19.18], [0.303, 4.401, 23.623], [6.656, 6.31, 17.697], [1.199, 0.812, 20.03], [1.18, 0.642, 16.378], [1.664, 3.566, 15.428], [3.304, 2.478, 19.115], [6.925, 7.9, 22.147], [1.495, 4.544, 20.004], [2.789, 2.658, 21.866], [9.006, 10.318, 18.652], [3.908, 9.976, 18.52], [1.355, 6.56, 17.672], [0.265, 2.648, 21.668], [1.401, 2.657, 19.325], [8.044, 6.151, 21.856], [7.104, 4.639, 19.999], [5.51, 2.664, 21.666], [6.926, 0.905, 22.148], [2.789, 9.656, 21.854], [5.536, 9.543, 19.56], [5.552, 0.907, 23.615], [4.72, 10.211, 16.456], [2.749, 8.273, 18.092], [8.363, 7.898, 23.675], [5.744, 1.516, 17.131], [8.039, 2.657, 21.861], [3.113, 7.909, 23.673], [3.648, 8.55, 16.365], [4.26, 2.657, 23.252], [6.727, 7.876, 19.972], [1.674, 0.905, 22.148], [8.37, 3.744, 14.827], [3.113, 0.904, 23.673], [7.202, 1.1, 13.72], [0.262, 9.656, 21.662], [5.554, 7.906, 23.619], [5.698, 6.174, 19.56], [4.28, 2.835, 17.529], [3.112, 4.409, 23.683], [4.261, 6.156, 23.252], [0.086, 9.593, 19.565], [5.512, 9.651, 21.659], [3.116, 1.089, 16.376], [6.623, 0.676, 19.895], [0.711, 7.585, 15.661], [0.268, 6.151, 21.669], [7.942, 6.098, 15.24], [0.303, 0.9, 23.622], [8.036, 9.653, 21.866], [7.327, 7.882, 13.755], [2.944, 3.144, 13.956], [6.559, 4.397, 16.178], [9.141, 8.711, 15.314], [6.067, 0.55, 14.182], [0.911, 6.434, 16.332], [8.605, 1.134, 16.312], [9.174, 2.675, 11.96], [0.72, 9.82, 14.999], [8.214, 8.088, 17.377], [0.003, 8.7, 15.267], [7.677, 4.799, 15.372], [6.064, 9.871, 14.919], [8.148, 2.939, 18.691], [5.215, 4.6, 18.124], [8.207, 4.16, 19.279], [6.403, 9.576, 17.678], [0.414, 2.003, 14.91], [6.155, 5.12, 17.239], [4.784, 1.132, 14.138]]}, "structure_after_r2SCAN": {"cell_angstrom": [10.5, 10.5, 29.0], "elements": "Si O Si O O Si Si O Si O O O O Si O Si O O O O Si O Si O O Si Si Si O O O O Si O O Si O O O Si O O O Si O Si O O O O O O O Si Si O O O O O O O Si Si Si O Si O O Si O O Hf Hf Hf Hf Hf O O O Hf Hf O Hf Hf O O O O O O Hf O O O O O O Hf Hf O Hf O O O O O O Hf O O O Hf O Hf O Hf Hf O O O O O Hf O Hf O O O O O Hf Hf O Hf Hf O O O O O O O O La O O O B B O O O La B B O O O B O O B O", "tags": "11110010100100000000010111100001010100101010001010110011000111111111001122212222211122112112121211111212111212122212112122121212122112212111212211111111111111111111", "positions_angstrom": [[7.141, 4.786, 9.127], [5.108, 2.733, 12.141], [3.996, 2.031, 13.1], [0.882, 5.087, 15.518], [0.617, 8.298, 5.809], [5.634, 7.336, 8.489], [5.573, 4.138, 11.548], [6.863, 6.361, 8.939], [9.727, 8.958, 11.81], [8.092, 10.269, 7.885], [0.619, 5.64, 5.944], [4.997, 7.895, 9.814], [3.835, 1.949, 5.318], [0.667, 4.243, 6.775], [4.625, 6.351, 7.663], [8.202, 0.136, 6.291], [4.425, 3.103, 7.56], [7.179, 9.641, 5.479], [0.771, 4.534, 8.373], [8.822, 2.155, 8.519], [4.677, 1.736, 8.398], [5.896, 4.116, 9.953], [8.435, 2.931, 7.152], [4.545, 9.947, 11.21], [7.044, 4.482, 12.26], [3.036, 5.983, 11.449], [3.393, 0.489, 10.775], [1.352, 7.004, 6.405], [7.817, 1.752, 6.168], [5.42, 7.312, 5.317], [9.778, 3.491, 6.452], [10.312, 9.084, 10.288], [3.579, 0.453, 5.961], [0.154, 1.11, 10.093], [2.006, 3.444, 6.342], [4.624, 8.332, 11.327], [9.753, 10.49, 5.81], [1.272, 7.04, 8.038], [3.184, 7.585, 11.587], [5.799, 8.831, 5.883], [5.574, 7.838, 12.472], [2.869, 7.014, 5.856], [2.953, 1.193, 12.161], [7.788, 0.97, 8.933], [6.238, 1.427, 8.722], [0.658, 9.84, 6.306], [8.443, 4.535, 10.085], [2.009, 0.063, 5.752], [0.203, 6.271, 10.325], [0.725, 9.852, 7.915], [8.078, 0.694, 10.487], [8.26, 8.426, 11.954], [3.978, 0.544, 7.539], [3.627, 3.347, 6.164], [0.279, 6.264, 11.946], [2.251, 10.124, 10.039], [5.976, 8.555, 7.476], [4.214, 4.76, 5.565], [7.401, 4.099, 7.675], [1.713, 5.596, 12.354], [0.16, 7.779, 12.534], [3.895, 1.689, 9.807], [8.566, 4.213, 11.669], [1.246, 5.871, 9.161], [9.456, 1.194, 11.201], [4.403, 5.213, 11.863], [0.734, 10.167, 9.514], [9.528, 5.301, 12.424], [4.566, 9.791, 5.401], [4.319, 6.324, 6.061], [9.782, 0.077, 12.384], [2.663, 5.603, 9.904], [6.932, 3.655, 22.279], [9.52, 1.901, 23.377], [4.269, 8.904, 23.37], [8.883, 1.358, 14.71], [9.522, 8.901, 23.375], [8.373, 0.155, 23.803], [5.523, 5.402, 21.794], [2.801, 5.404, 21.99], [1.686, 3.654, 22.281], [0.328, 5.475, 19.641], [9.617, 7.08, 19.316], [7.596, 0.475, 18.207], [9.519, 5.4, 23.377], [5.563, 3.657, 23.754], [1.238, 9.039, 17.947], [0.636, 1.468, 17.868], [0.313, 7.156, 23.743], [1.54, 7.235, 20.094], [9.281, 4.289, 19.218], [1.686, 7.155, 22.274], [2.809, 3.168, 16.572], [8.371, 3.654, 23.805], [4.203, 6.675, 19.302], [0.312, 3.65, 23.751], [6.625, 5.526, 17.833], [1.291, 0.019, 20.23], [1.184, 0.112, 16.551], [1.622, 3.29, 15.155], [3.257, 1.795, 19.172], [6.935, 7.149, 22.275], [1.478, 3.832, 20.138], [2.799, 1.906, 21.994], [9.029, 9.626, 18.718], [3.929, 9.265, 18.719], [1.329, 5.946, 17.74], [0.274, 1.896, 21.795], [1.363, 1.886, 19.594], [8.053, 5.4, 21.983], [7.082, 3.912, 20.118], [5.52, 1.912, 21.794], [6.936, 0.154, 22.276], [2.798, 8.905, 21.982], [5.577, 8.807, 19.703], [5.562, 0.156, 23.742], [4.753, 9.509, 16.631], [2.76, 7.618, 18.259], [8.373, 7.147, 23.803], [5.696, 0.839, 17.35], [8.048, 1.906, 21.989], [3.122, 7.158, 23.8], [3.668, 7.853, 16.526], [4.269, 1.906, 23.38], [6.713, 7.099, 20.084], [1.683, 0.154, 22.276], [8.448, 3.253, 14.891], [3.122, 0.153, 23.801], [7.179, 0.728, 13.854], [0.271, 8.905, 21.79], [5.563, 7.155, 23.746], [5.638, 5.409, 19.681], [4.139, 2.1, 17.552], [3.122, 3.658, 23.811], [4.271, 5.405, 23.379], [0.094, 8.89, 19.654], [5.522, 8.9, 21.787], [3.164, 0.373, 16.501], [6.674, -0.078, 20.035], [0.065, 7.187, 16.233], [0.278, 5.4, 21.796], [7.812, 5.562, 15.318], [0.313, 0.149, 23.749], [8.045, 8.902, 21.993], [7.338, 7.359, 13.69], [3.066, 3.101, 13.846], [6.544, 3.734, 16.205], [8.757, 8.332, 15.385], [5.967, 0.289, 14.252], [0.804, 6.052, 16.451], [8.542, 0.655, 16.404], [9.195, 2.676, 11.882], [0.419, 9.323, 15.225], [8.172, 7.271, 17.531], [-0.404, 8.302, 15.515], [7.649, 4.236, 15.436], [5.8, 9.595, 14.92], [8.158, 2.23, 18.846], [5.104, 3.866, 18.119], [8.194, 3.465, 19.39], [6.416, 8.861, 17.787], [0.497, 1.646, 15.082], [6.099, 4.375, 17.306], [4.807, 1.058, 14.113]]}, "run_times": ["melt and quench of 2 cells with the learned potential PET-MAD, 64 runs (164 atoms): 2,804 to 8,060 s each on 4 vCPUs (AMD EPYC, Intel Xeon).", "r²SCAN relaxation, 128 runs (164 atoms): 140 to 1,223 s each on 16 vCPUs (AMD EPYC, Intel Xeon).", "HSE06 single point, 4 runs (164 atoms): 433 to 554 s each on 16 vCPUs (AMD EPYC)."]}